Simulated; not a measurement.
{"formula": "SrTiO3", "space_group": "P4mm", "property": "point defect", "of": {"defect": "Cl on O's site", "site": ["O", "1b", 0.5, 0.5, 0.0161]}, "method": {"name": "r²SCAN supercell at one k-point, searched from several starting structures in PBEsol, relaxed in VASP, given its energies by single points in our DFT code, corrected for its size, and set against HSE06's band edges", "program": "VASP 6.6.1 for the supercells' structures, with our DFT code for their energies, our DFT code for the band edges and the permittivity, and pydefect 0.10.1 for the correction", "known_error": "Twenty donors' levels were 0.15 eV from measured ones on average, but the seven deeper than 0.1 eV were 0.4 off and the worst 1.4; formation energies were 0.5 eV off for Schottky and Frenkel pairs, nearly all in halides, and a like calculation of neutral oxygen vacancies was 0.8 eV off. All those tests but the oxygen vacancies' had VASP's energies for the supercells, and not our DFT code's. The cells weren't relaxed again in our DFT code, which would usually change the energies only slightly."}, "notes": ["Only the nearest neighbours are listed, so longer bonds may be left out. In such a compound of Ti, HSE06's gap may be too wide as well as too narrow, and the levels' depths err with it. The edges' error also passes into the formation energies of charged states, and of those with a shallow or localised carrier.", "The remaining notes are on the crystal's structure and ground state.", "The gap in r²SCAN is typically 20 to 30% too narrow, by our tests."], "caution": "Some of these results are doubtful; see the notes after them.", "values": {"host_band_gap_eV": 3.36, "stable_charges": [1, 0], "further_charges_may_be_stable": true, "transition_levels": [{"charges": "+1/0", "above_valence_band_eV": 3.36, "below_conduction_band_eV": 0.0, "kind": "shallow donor"}], "formation_energy_with_fermi_level_at_valence_band_top_eV": {"+1": -0.9, "0": 2.46}, "formation_energy_with_fermi_level_in_mid_gap_eV": 0.78, "growth_for_these_energies": {"favours_the_defect": "most", "chemical_potentials_from_elements_at_0_K_eV": {"Cl": -3.1, "O": -4.65}, "in_equilibrium_with": ["solid SrCl₂ from the Materials Project", "solid TiO from the Materials Project"]}}, "structure": {"cell": {"a": 3.904, "c": 3.922}, "sites": [["Sr", "1a", 0, 0, 0], ["Ti", "1b", 0.5, 0.5, 0.4965], ["O", "1b", 0.5, 0.5, 0.0161], ["O", "2c", 0.5, 0, 0.516]], "relaxed_in": "r²SCAN", "starting_structure": "a calculated one from the Open Quantum Materials Database"}, "ground_state": {"method": "r²SCAN", "program": "our DFT code", "energy_above_hull_meV_per_atom": 0, "magnetic_order": "none"}, "notes_on_the_results": {"notes": ["By its imaginary polar vibration the perfect crystal would distort at 0 K, and these numbers are for the undistorted form.", "Charges from +1 to −1 were calculated, in a supercell of 60 atoms whose images lie 9.6 Å apart. There, at one mean-value k-point, away from Γ, VASP relaxed twelve defect structures with PBEsol, and then, with r²SCAN, the best at each charge that the defect held. A relaxation stops, often at its first step in the second functional, once it is predicted to gain under 4 meV more in the first or 8 meV in the second, and that gain is counted. One that runs out of steps may have up to 50 meV left. The size correction (after Kumagai and Oba) uses a static permittivity taken as 109 to over 200 by axis. In our DFT code's perturbation theory with r²SCAN a polar vibration is imaginary, at 51i cm⁻¹, so the crystal has no static permittivity of its own, and that vibration is taken as real and very soft. Of two sites it is on the one that is lowest at a charge of +1, by 0.23 eV in PBEsol. Its other charges were started only there, and on another site its levels may differ.", "Aligned by the mean electrostatic potential, HSE06's valence-band top lies 0.70 eV below r²SCAN's, and its conduction-band bottom 0.41 eV above r²SCAN's, whose gap is 2.25 eV with the supercell's settings. Unless it is said below, a deep level stays put while those edges move, so its depth changes by that edge's shift.", "The formation energies and levels are from single points in our DFT code with r²SCAN, at the same k-point, on the structures that VASP relaxed: the perfect cell's and the defect's at a charge of +1. The elements' energies are our DFT code's too, as the chemical potentials are. The structures, the spins, the orbitals that decide which states count and the band masses are VASP's. So are r²SCAN's own gap and band edges above.", "The level (+1/0) is shallow: no deeper state of its electron was found by a search that began in PBEsol, and a hydrogen-like model with a calculated band mass of 0.63 free-electron masses binds it by under 0.01 eV.", "At a charge of +1, it has 2 Ti at 2.31 to 2.33 Å and 4 Sr at 2.78 to 3.04 Å, where O had 2 Ti at 1.88 to 2.04 Å and 4 Sr at 2.76 Å, and lies 0.3 Å off the site.", "At a charge of −1 the extra electrons spread widely from each of the search's usual starting structures that settled in PBEsol, whose conduction band lies too low. So four distorted starting structures were relaxed again at a k-point where that band lies 0.09 eV higher. None gave a settled structure with those electrons localised in the gap. A DX centre isn't ruled out.", "Cl₂ and O₂ are taken as no richer than at 1000 K and 1 bar, and all else is at 0 K. With the Fermi level less than 0.90 eV above the valence-band top its energy is below zero, so it would form until it had pushed the Fermi level back."]}, "run_times": {"this_property": ["Our DFT code, r²SCAN single point, 4 runs: from 5 s (5 atoms, 128 k-points) to 38 s (60 atoms, 1 k-point) on 4 vCPUs, summing to 92 s.", "Our DFT code, HSE06 single point with band energies (5 atoms, 128 k-points, bands at 2 k-points): 11 s on 16 vCPUs (AMD EPYC).", "Our DFT code, r²SCAN single point with band energies (5 atoms, 384 k-points, bands at 4 k-points): 6 s on 4 vCPUs (AMD EPYC).", "Our DFT code, r²SCAN DFPT Γ-point phonons, permittivity and Born charges with their ground state (5 atoms, 250 k-points, further k-points of its own for the field's response): 21 s on 4 vCPUs (AMD EPYC).", "pydefect, finite-size charge corrections, 13 runs: 2 to 3 s each on 4 vCPUs (AMD EPYC), summing to 33 s.", "Its runs, timed or not, include those on the perfect crystal, and any on an element, but not those behind its hull of competing phases."]}}